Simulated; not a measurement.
{"formula": "HfIrIn", "space_group": "P-62m", "property": "relaxed structure and formation energy", "method": {"name": "r²SCAN", "program": "dft", "known_error": "On alloys and other crystals with few anions or none in our tests, it missed measured formation enthalpies by 0.05 eV per atom and volumes by 1.5% on average. Its competing phases and elements may have used any of our builds. Put on one zero, their energies agreed within 0.13 meV per atom in nine of ten, but about one magnetic run in fifty ended in another state."}, "notes": ["The values with spin–orbit coupling rest on a further run, with no atom moved and the spins started along c. All the others leave it out.", "The hull is built from a list of measured and predicted phases of these elements, in the same method. Most of those were relaxed by a learned potential and then loosely by DFT, which in a few left the potential's cell as it was.", "In our tests the cohesive energies of 22 transition metals missed by 0.4 eV per atom on average, and a compound carries its elements' errors in proportion.", "The states at the Fermi level are averaged over about 0.1 eV.", "A label such as Ir1 counts that element's sites, in the structure's order.", "The formation energy is relative to hcp Hf, fcc Ir and tetragonal In.", "Our list of phases has no other structure of this formula, so none was compared."], "caution": "Some of these results are doubtful; see the notes after them.", "values": {"formation_energy_eV_per_atom": -0.692, "energy_above_hull_meV_per_atom": 38, "cohesive_energy_eV_per_atom": 5.99, "band_gap_eV": 0.0, "states_at_fermi_level_per_eV_per_atom": 0.31, "unenhanced_sommerfeld_coefficient_mJ_per_K2_per_mol_of_atoms": 0.73, "density_g_per_cm3": 14.52, "volume_Å3_per_atom": 18.51, "magnetic_order": "ferromagnetic", "kind_of_order_is_decided_in_this_method": false, "net_moment_μB_per_formula_unit": 0.07, "formation_energy_with_spin_orbit_eV_per_atom": -0.698, "band_gap_with_spin_orbit_eV": 0.0, "states_at_fermi_level_with_spin_orbit_per_eV_per_atom": 0.23, "dimensions_of_bonding": 3, "is_polar": false, "nearest_neighbours_Å": {"Ir–In": 2.7, "Hf–Ir": 2.88}, "neighbours": {"Hf": "5 Ir (4 at 2.88 and 1 at 2.98 Å), 6 In (2 at 3.02 and 4 at 3.12 Å) and 2 Hf at 3.27 Å", "Ir1": "6 In at 2.70 Å and 3 Hf at 2.98 Å", "Ir2": "3 In at 2.78 Å, 6 Hf at 2.88 Å and 2 Ir at 3.27 Å", "In": "4 Ir (2 at 2.70 and 2 at 2.78 Å), 6 Hf (2 at 3.02 and 4 at 3.12 Å) and 2 In at 3.27 Å"}, "lowest_mixture_of_other_formulas": [{"formula": "Hf3Ir2In3", "space_group": "P-62m", "share_of_atoms": 0.533, "formation_energy_eV_per_atom": -0.692, "structure_is_from": "OQMD"}, {"formula": "Hf2Ir3In2", "space_group": "R-3m", "share_of_atoms": 0.467, "formation_energy_eV_per_atom": -0.773, "structure_is_by_analogy": true}], "energy_above_that_mixture_meV_per_atom": 38}, "structure": {"cell": {"a": 7.668, "c": 3.272}, "sites": [["Hf", "3f", 0.3883, 0, 0], ["Ir", "1a", 0, 0, 0], ["Ir", "2d", "1/3", "2/3", 0.5], ["In", "3g", 0.7201, 0, 0.5]], "relaxed_in": "r²SCAN", "before_relaxation": {"source": "a guess, made by putting other elements into a known structure and scaling its cell", "space_group": "P-62m", "cell": {"a": 7.037, "c": 3.98}, "sites": [["Hf", "3f", 0.4153, 0, 0], ["Ir", "1a", 0, 0, 0], ["Ir", "2d", "1/3", "2/3", 0.5], ["In", "3g", 0.7672, 0, 0.5]]}}, "notes_on_the_results": {"notes": ["DFT reaches this structure both by itself and after a learned potential has taken the relaxation's first steps. No distortion of lower symmetry was looked for, except any that an order of spins or orbitals brings, so the crystal may be unstable against one.", "The crystal's relaxation moved far from the starting structure.", "The magnetic order is undecided, since the lowest states are too close to rank with confidence. DFT often gives a metal weak moments that the real one lacks, so this one's may not be real.", "Spin–orbit coupling takes its largest spin moment from 0.20 to 0.11 μB."]}, "run_times": {"relaxation_and_ground_state": ["The learned potential PET-MAD, first guess at the structure, which DFT may not use (9 atoms): 13 s on 4 vCPUs (AMD EPYC).", "r²SCAN single point, 14 runs: from 13 s (9 atoms, 96 k-points, spin-polarised) to 85 s (9 atoms, 720 k-points, spin-polarised) on 4 vCPUs, summing to 8.3 min.", "r²SCAN single point, 7 runs (spin-polarised): from 22 s (18 atoms, 180 k-points, light settings) to 57 s (18 atoms, 360 k-points) on 16 vCPUs (AMD EPYC), summing to 4.4 min.", "r²SCAN relaxation (9 atoms, 275 k-points, spin-polarised, 5 steps): 14 s on 16 vCPUs (AMD EPYC).", "r²SCAN relaxation, 2 runs (9 atoms): 13 s (128 k-points, 4 steps) and 17 s (112 k-points, 8 steps) on 4 vCPUs (AMD EPYC).", "r²SCAN single point with band energies (9 atoms, 720 k-points, bands at 144 k-points, spin-polarised): 26 s on 16 vCPUs (AMD EPYC).", "r²SCAN single point with density of states (9 atoms, 144 k-points, 1,152-point k-mesh for the density of states, spin-polarised): 18 s on 16 vCPUs (AMD EPYC).", "r²SCAN+SOC single point with density of states (9 atoms, 144 k-points, 1,152-point k-mesh for the density of states): 56 s on 16 vCPUs (AMD EPYC).", "Together these used 2.3 vCPU-hours."]}}